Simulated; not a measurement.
{"material": "amorphous Si₇₇Y₂₃ oxide", "nominal_atomic_percent": {"O": 65.34, "Si": 26.69, "Y": 7.97}, "how_its_cells_were_made": "The learned potential PET-MAD-S 1.6 cooled 6 melts of about 100 atoms (starting temperature 4000 to 4400 K) at 88 to 96 K/ps, with its pressure corrected to DFT's, to 45% of their starting temperature, and then to 300 K in a few ps. VASP, in r²SCAN+rVV10 without spin, then relaxed each glass's atoms and volume at 0 K. Springs kept the hot anions from pairing. So fast a quench leaves more disorder than a real glass has, and the composition may really crystallise or unmix.", "cell": "Number 6 of 6. One cell's values scatter about the glass's.", "atoms_in_the_cell": {"O": 64, "Si": 26, "Y": 8}, "structure": {"method": "A learned potential's quench, last relaxed in r²SCAN+rVV10 by our DFT code.", "cubic_cell_side_angstrom": 11.381, "positions_angstrom": {"O": [[10.84, 8.9, 2.74], [3.13, 9.27, 0.65], [9.59, 1.71, 8.28], [8.26, 8.09, 3.98], [0.24, 11.13, 4.95], [5.81, 4.9, 7.49], [5.78, 7.09, 3.25], [10.66, 5.42, 6.4], [4.59, 3.53, 9.37], [10.68, 2.28, 3.22], [8.92, 11.06, 6.68], [8.36, 2.22, 2.57], [9.52, 4.57, 3.21], [7.16, 8.86, 1.71], [9.87, 7.85, 7.54], [7.31, 1.78, 7.03], [4.24, 9.12, 7.4], [1.95, 9.2, 9.53], [9.95, 9.41, 0.24], [7.82, 10.66, 11.16], [8.38, 8.49, 9.68], [8.22, 3.97, 8.14], [0.05, 11.33, 7.49], [2.84, 7.15, 10.61], [3.45, 5.91, 4.21], [7.06, 0.21, 2.03], [0.81, 8.11, 0.43], [4.12, 10.72, 5.29], [2.22, 2.39, 8.51], [1.71, 5.27, 0.69], [11.21, 2.2, 6.15], [7.4, 1.95, 9.69], [0.51, 3.95, 9.56], [1.05, 6.92, 7.38], [3.65, 8.49, 3.86], [6.62, 4.96, 10.02], [0.85, 1.31, 10.45], [2.47, 3.92, 2.75], [3.54, 6.84, 1.79], [9.18, 3.54, 0.66], [3.95, 10.81, 2.64], [9.91, 6.28, 9.63], [5.39, 10.45, 0.45], [0.83, 10.88, 1.0], [1.77, 4.14, 5.37], [2.37, 3.13, 11.25], [3.23, 5.35, 7.96], [4.14, 0.43, 7.72], [9.67, 10.69, 9.3], [2.16, 1.09, 6.25], [7.44, 0.67, 4.68], [10.16, 6.91, 1.25], [6.02, 9.6, 3.89], [9.37, 11.15, 3.21], [10.91, 7.81, 5.25], [5.75, 3.12, 0.42], [4.37, 5.26, 11.34], [3.2, 0.45, 0.22], [1.49, 1.82, 1.69], [7.69, 6.54, 8.16], [0.7, 5.63, 3.69], [0.0, 3.79, 1.46], [4.03, 2.99, 6.89], [6.3, 10.71, 6.71]], "Si": [[4.42, 9.92, 3.93], [4.67, 10.54, 6.83], [7.09, 5.09, 8.47], [9.81, 3.3, 2.19], [3.18, 1.68, 7.36], [6.87, 10.29, 1.04], [8.99, 7.27, 8.8], [0.58, 0.78, 6.18], [8.1, 2.37, 8.34], [8.98, 9.78, 10.42], [3.89, 10.61, 1.01], [9.92, 0.17, 7.98], [6.84, 8.33, 3.25], [3.1, 6.06, 0.45], [2.15, 4.94, 3.99], [7.43, 0.38, 6.28], [1.49, 2.72, 9.95], [1.61, 0.76, 0.42], [1.64, 3.56, 1.37], [5.33, 4.16, 10.68], [2.09, 8.62, 10.99], [10.8, 8.42, 1.18], [4.4, 4.22, 7.91], [8.1, 0.75, 3.2], [4.13, 7.05, 3.27], [10.97, 7.01, 6.66]], "Y": [[9.84, 9.63, 4.8], [10.18, 6.67, 3.41], [7.51, 2.08, 0.38], [0.15, 0.33, 2.85], [1.2, 4.6, 7.48], [10.74, 5.19, 11.23], [2.9, 7.73, 8.27], [10.93, 3.8, 4.82]]}}, "density": {"method": "The volume that VASP's r²SCAN+rVV10 gave after the learned potential's quench.", "known_error": "It was 4% from the measured density (root mean square) in 45 oxide glasses and dense films.", "g_per_cm3": 2.78}, "thermal_conductivity": {"method": "Calculated by the harmonic theory of Allen and Feldman, in r²SCAN+rVV10 without spin, by our plane-wave PAW DFT code. That relaxed the cell's atoms again at its volume, to 0.003 eV/Å, and found its force constants by perturbation theory, at 500 eV and Γ. They were interpolated to 4×4×4 wavevectors, with the long-ranged forces of the Born charges. A mode's diffusivity sums its couplings to the others by the heat flux, and we gave that sum's delta function a Gaussian's standard deviation of 1.4 meV, which is four spacings of the lower half of the modes. The modes have Bose–Einstein statistics, and the structure is frozen at every temperature. Anharmonicity, the long free paths of sound waves, any electrons' heat and a film's interfaces are left out.", "known_error": "It usually reads low, and it failed its check on films. For about 55 bulk oxide glasses at room temperature, it gave a median 0.8 of the measured value, and 0.65 to 1.1 for eight in ten. About a quarter of those were measured as diffusivities, which we multiplied by our own heat capacities. For 19 oxide and nitride films the median was 0.8 too, but that range was 0.5 to 1.6, and it predicted the changes between one laboratory's films no better than assuming none. In–Zn and In–Ga–Zn oxides read 0.45 to 0.75, and no oxide of Hf or Zr could be checked. Other temperatures are nearly unchecked, and the cold values can be much lower still, as Si₃N₄'s was at 100 K.", "at_300_k_w_per_m_k": 0.705, "along_x_y_and_z_at_300_k_w_per_m_k": [0.731, 0.684, 0.7], "by_temperature_w_per_m_k": {"100 K": 0.37, "150 K": 0.5, "200 K": 0.59, "250 K": 0.656, "300 K": 0.705, "400 K": 0.773, "500 K": 0.816, "600 K": 0.844}}, "dielectric_response": {"method": "Perturbation theory in r²SCAN+rVV10 by our DFT code, on a shifted 2×2×2 mesh, with the ions' part from the harmonic modes at Γ. One soft mode can dominate that part in a cell.", "known_error": "These weren't themselves checked against measurements. In 356 oxide cells both constants were a median 2% above those of a method in VASP, whose static constant erred by about 25% against measured oxides. That one was 1.6 to 1.8 times too high for five of nine films with much La or Zr, and only 0.4 to 0.6 of the four highest measured constants, those of Nb₂O₅, SrTa₂O₆, LaLuO₃ and a bismuth borate.", "electronic_dielectric_constant": 2.42, "static_dielectric_constant": 6.01, "mean_born_charges_e": {"O": -1.74, "Si": 3.21, "Y": 3.45}}, "run_times": ["r²SCAN+rVV10 relaxation, perturbation theory with a field and Allen–Feldman sums in our DFT code (98 atoms): 499 s on 16 vCPUs (AMD EPYC)."]}